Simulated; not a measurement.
{"formula": "Ni2Cu8Zn", "space_group": "C2/m", "property": "Bader charges", "method": {"name": "r²SCAN, with Bader's analysis of the density", "program": "our DFT code", "known_error": "In our tests on over 100 crystals, our DFT code's and VASP's mean charges of an element differed by 0.01 e in the median, and by about 0.3 e at most, in perchlorates, where our DFT code's match a calculation with all the electrons."}, "notes": ["A Bader charge is not an oxidation state: in a salt it's usually smaller, and in an alloy it also counts how the atoms share the space.", "Our own script averages the atoms' charges, and gives any maximum of the density on a bond between two like atoms of a non-metal or metalloid to those atoms.", "Electrons between the atoms, as in an electride, count as an atom's unless the density has a maximum there."], "values": {"mean_charges_e": {"Ni": -0.12, "Cu": 0.0, "Zn": 0.27}, "mean_basin_volumes_Å3": {"Ni": 11.6, "Cu": 11.3, "Zn": 11.1}}, "structure": {"cell": {"a": 12.867, "b": 3.564, "c": 5.654, "beta": 105.55}, "sites": [["Ni", "4i", 0.364, 0, 0.8178], ["Cu", "4i", 0.0922, 0, 0.4549], ["Cu", "4i", 0.1837, 0, 0.9107], ["Cu", "4i", 0.2718, 0, 0.3638], ["Cu", "4i", 0.4536, 0, 0.2744], ["Zn", "2a", 0, 0, 0]], "relaxed_in": "r²SCAN", "starting_structure": "a calculated one from the Alexandria database"}, "ground_state": {"method": "r²SCAN", "program": "our DFT code", "energy_above_hull_meV_per_atom": 24, "magnetic_order": "none"}, "run_times": {"this_property": ["Our DFT code, r²SCAN single point with Bader charges (11 atoms, 800 k-points): 19 s on 16 vCPUs (AMD EPYC)."]}}